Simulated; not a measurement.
{"formula": "Sr3CrTa2O9", "space_group": "P-3m1", "property": "magnetic ground state among collinear orders", "method": {"name": "r²SCAN+U (U = 1 eV on Cr)", "program": "dft", "known_error": "On oxides and halides with a U in our tests, it told rightly whether a magnet has a net moment or is an antiferromagnet in 158 of 184, missed measured ordered moments by 0.3 μB on average, and gave an order to 10 of 11 that really have none. Its competing phases and elements may have used any of our builds. Put on one zero, their energies agreed within 0.13 meV per atom in nine of ten, but about one magnetic run in fifty ended in another state."}, "notes": ["The moments are spins alone, and a site's is that within a sphere whose radius is about 0.4 of its atom's shortest bond.", "The values with spin–orbit coupling rest on a further run, with no atom moved and the spins started along c. All the others leave it out."], "caution": "Some of these results are doubtful; see the notes after them.", "values": {"magnetic_order": "ferromagnetic", "kind_of_order_is_decided_in_this_method": true, "net_moment_μB_per_formula_unit": 2.0, "magnetisation_T": 0.12, "site_moments_μB": {"Cr": 2.22, "Ta": -0.14}, "spin_polarisation_at_fermi_level_percent": -100, "whole_band_gap_of_the_insulating_spin_eV": 3.09, "with_spin_orbit": {"sizes_of_spin_moments_μB": {"Cr": 2.22}, "net_spin_moment_μB_per_formula_unit": 2.04}, "without_it_on_the_same_k_points": {"sizes_of_spin_moments_μB": {"Cr": 2.22}, "net_spin_moment_μB_per_formula_unit": 2.0}, "list_of_orders": [{"order": "parallel spins", "energy_meV_per_magnetic_atom": 0}, {"order": "spins opposed in none of the Cr–Cr pairs at 5.62 Å and half at 6.90 Å", "energy_meV_per_magnetic_atom": 39}, {"order": "spins opposed in none of the Cr–Cr pairs at 5.62 Å and all at 6.90 Å", "energy_meV_per_magnetic_atom": 90}, {"order": "spins opposed in 2/3 of the Cr–Cr pairs at 5.62 Å and all at 6.90 Å", "energy_meV_per_magnetic_atom": 131}]}, "structure": {"cell": {"a": 5.618, "c": 6.896}, "sites": [["Sr", "1a", 0, 0, 0], ["Sr", "2d", "1/3", "2/3", 0.3406], ["Cr", "1b", 0, 0, 0.5], ["Ta", "2d", "1/3", "2/3", 0.8246], ["O", "3e", 0.5, 0, 0], ["O", "6i", 0.1659, 0.8341, 0.6661]], "relaxed_in": "r²SCAN+U (U = 1 eV on Cr)", "starting_structure": "a calculated one from the Alexandria database"}, "ground_state": {"method": "r²SCAN+U", "program": "dft", "energy_above_hull_meV_per_atom": 46}, "notes_on_the_results": {"notes": ["By their coarse meshes of k-points, the list's energies can be several meV off.", "The polarisation is averaged over about 0.1 eV, and is negative since it favours the minority spin.", "The lowest calculated mixture of competing phases rests on the fitted energy of Cr, with which that metal's compounds are usually off by 0.1 eV for each of its atoms, and seldom by over 0.3. Alloys and other metal-rich compounds of Cr are left out in r²SCAN+U, and one of them might lower the mixture.", "This is the lowest state found from eight collinear starts. The list's distances and energies, per Cr, are from rougher runs with fewer k-points, on the structure relaxed from parallel spins. With the two compared states relaxed and with the full k-points, the best other state of short period (spins opposed in none of the pairs at 5.62 Å and all at 6.90 Å) lies 69 meV per Cr higher. An order that turns over less often, as with two layers up and two down, or unevenly, as with one spin in four, lies closer to parallel spins, at +45 meV per Cr with the full k-points, but isn't counted as the best other state. The list leaves out further states, from +151 up.", "The Cr ions lie on a symmetry axis and, by a rough count from the net moment, may have their d level partly filled. Uniform strains that split it led to no clearly lower state, but no run started from a Jahn–Teller distortion that alternates from ion to ion. So r²SCAN+U could have missed a gap that needs such a distortion, or an order of the orbitals or charges.", "The electrons with a U may settle in several states, and this is the lowest that a search found in this cell.", "The ground state's Fermi level lies about 0.9 eV above a gap of about 1.9 eV, with 1 electron between them for every 15 atoms. It is a half-metal, with its gap in the majority spin.", "The crystal comes out as a metal with its U, which suits insulators: a U favours moments, and an order of charges or orbitals that would open a gap can be missed."]}}